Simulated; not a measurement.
{"formula": "LiRaSb", "space_group": "P6_3/mmc", "property": "spin–orbit splittings at the band edges", "method": {"name": "r²SCAN with spin–orbit coupling", "program": "dft", "known_error": "In our tests on 11 semiconductors with no atom heavier than tellurium, r²SCAN's split-off energies were typically 5% under the measured ones (in Carrier and Wei, arXiv:cond-mat/0403409), while its gaps are usually too narrow, and its spin splittings have had only one test against measurement (Sakano et al., arXiv:1205.3005)."}, "notes": ["The bands, and so the gap, were made self-consistent with spin–orbit coupling, with no atom moved.", "The crystal has an inversion, which with time reversal keeps every level twofold, so no band's spins are split.", "The remaining notes are on the crystal's structure and ground state.", "Nearly all the compounds of Ra from which the hull is built are copies of like elements' compounds, so a missing competing phase is likelier than usual.", "The gap in r²SCAN+rVV10 is typically 20 to 30% too narrow, by our tests.", "With spin–orbit coupling a gap in r²SCAN+rVV10 is usually too narrow, so it needn't be nearer the real one than the gap without."], "values": {"r²SCAN_gap_without_the_coupling_eV": 1.25, "r²SCAN_gap_with_the_coupling_eV": 1.06, "valence_top_at": "Γ", "conduction_bottom_at": "Γ", "valence_spin_splitting_meV": 0, "valence_spin_splitting_coefficient_α_eV_Å": 0, "conduction_spin_splitting_meV": 0, "conduction_spin_splitting_coefficient_α_eV_Å": 0}, "structure": {"cell": {"a": 4.97, "c": 9.514}, "sites": [["Li", "2c", "1/3", "2/3", 0.25], ["Ra", "2a", 0, 0, 0], ["Sb", "2d", "1/3", "2/3", 0.75]], "relaxed_in": "r²SCAN+rVV10", "starting_structure": "a guess, made by putting other elements into another crystal's structure, with its cell estimated from like compounds, by learned potentials and a fit to DFT's volumes"}, "ground_state": {"method": "r²SCAN+rVV10", "program": "dft", "energy_above_hull_meV_per_atom": 0, "magnetic_order": "none"}, "notes_on_the_results": {"notes": ["Without the coupling, the valence edge at Γ has three levels within 25 meV. With it, the second pair of levels there lies 10 meV lower than the first, and the third 662 meV lower. The closest fit to one threefold level has a split-off energy of 656 meV. That doesn't count as a value, since without the coupling another level lies 686 meV lower, and the coupling here may be strong enough to mingle the two.", "Without the coupling, the conduction edge isn't a threefold level that lies clear of the other bands, so it gets no split-off energy."]}, "run_times": {"this_property": ["r²SCAN single point, 2 runs (6 atoms): 4 s (256 k-points) and 6 s (75 k-points) on 4 vCPUs.", "r²SCAN single point with band energies, 2 runs (6 atoms, 75 k-points): 7 s (bands at 56 k-points) and 7 s (bands at 18 k-points) on 4 vCPUs.", "r²SCAN+SOC single point with band energies (6 atoms, 75 k-points, with a search for the band edges over many further k-points): 23 s on 16 vCPUs (AMD EPYC).", "Together these used 7.7 vCPU-minutes."]}}